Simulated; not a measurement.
{"formula": "SrPd4Si12", "space_group": "Im-3", "property": "optical response and colour of a metal", "method": {"name": "r²SCAN", "program": "dft", "known_error": "In our tests on 21 metals, its reflectance near 633 nm missed the measured one by 4 percentage points in the median, but by 19 to 28 in copper, TiN and AuAl₂, and in an earlier test by 38 in VN."}, "notes": ["The spectrum is that of independent particles, without local fields or spin–orbit coupling. The free electrons' damping isn't calculated, but taken as 0.1 eV. The transitions between bands are smeared by 0.1 eV, and their lifetimes, which would smooth peaks and dips, are left out.", "A reflectance is a flat surface's at normal incidence, and the colour is that of its mirror reflection in daylight. They and ε are means over polarisations. The film is free-standing and has that mean ε, and the sunlight is AM1.5G. The sphere is far smaller than the wavelength, and a value for a range is a mean over photon energy. The dip is the lowest clear local minimum from 390 to 750 nm, and its place is only rough.", "The lowest plasmon is taken as the first energy at which ε₁ rises through zero with an ε₂ under 2, or under 5 if that zero is sharp. The strongest peak of energy loss can lie far higher. Over 8 eV ε₁ often grazes zero, so the plasmon can be many eV wide, and another zero could have counted. Its energy hasn't been tested against measurement."], "values": {"unscreened_plasma_energy_of_free_electrons_eV": 3.96, "lowest_plasmon_eV": 16.98, "interband_onset_eV": null, "reflectance_percent": {"450 nm": 55, "550 nm": 58, "633 nm": 54, "650 nm": 53}, "permittivity_at_633_nm": {"ε1": 0.39, "ε2": 21}, "dip_in_reflectance": {"wavelength_nm": 680, "reflectance_percent": 51}, "interband_ε2": {"0.5 eV": 131, "0.75 eV": 68, "1 eV": 44, "1.25 eV": 32, "1.5 eV": 21, "2 eV": 21, "3 eV": 18, "5 eV": 7.4}, "colour_CIELAB": {"L*": 79, "a*": 0, "b*": 1, "C*": 1}, "sunlight_absorbed_by_an_opaque_piece_percent": 36, "daylight_through_a_10_nm_film_percent": 22, "absorption_of_a_small_sphere_in_water_um2_per_um3": {"400 to 700 nm": 14, "700 to 1350 nm": 5.2}, "mean_interband_ε2_from_800_to_2500_nm": 53}, "structure": {"cell": {"a": 8.395}, "sites": [["Sr", "2a", 0, 0, 0], ["Pd", "8c", 0.25, 0.25, 0.25], ["Si", "24g", 0, 0.1487, 0.3595]], "relaxed_in": "r²SCAN", "starting_structure": "a guess, made by putting other elements into a known structure and scaling its cell"}, "ground_state": {"method": "r²SCAN", "program": "dft", "energy_above_hull_meV_per_atom": 193, "magnetic_order": "none"}, "notes_on_the_results": {"notes": ["The mean ε₁ first rises through zero at 1.82 eV, but with an ε₂ of 17 that is too damped to count as a plasmon. The lowest zero that is sharp, or has little loss, is the plasmon at 16.98 eV.", "Up to 8 eV, the mean ε₂ of the transitions between bands has a local peak of 21 at 2.1 eV. It is already over 1 at 0.3 eV, the lowest energy that is looked at, so no onset is given. A clear window, in which it stays under 1 just above the plasmon, is looked for only where the plasmon lies under 5 eV.", "Between 0.5 and 5 eV, a small sphere of it in water absorbs with its most prominent peak at 1.73 eV, where its cross-section for each volume is 12 μm² per μm³ and ε is −4.0 + 15i. By 5 eV that cross-section has risen further, to 72. The sphere's plasmon needs ε₁ near −3.5 and a small ε₂."]}, "run_times": {"this_property": ["r²SCAN single point with independent-particle optics (17 atoms, 6×6×6 k-mesh, 180 bands, k·p interpolation between the k-points): 61 s on 4 vCPUs (AMD EPYC)."]}}